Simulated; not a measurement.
{"material": "amorphous C₃₉Si₃₁N₃₀ at 3.157 g/cm³", "nominal_atomic_percent": {"C": 39.0, "N": 30.0, "Si": 31.0}, "how_its_cells_were_made": "Learned potentials (NEPs) cooled 6 melts of about 100 atoms (starting temperature 4200 to 5100 K) at 9.2 to 11 K/ps, at the stated density. Of several coolings of each, the amorphous one of lowest energy was annealed by the learned potential PET-MAD. The amorphous ones were 6 from NEP89. VASP, in r²SCAN+rVV10 without spin, then relaxed each glass's atoms at 0 K. Springs hindered gas molecules from forming while it was hot. The density is an input. So fast a quench leaves far more dangling bonds than a real film has, and the composition may really crystallise or unmix.", "cell": "Number 2 of 6. One cell's values scatter about the glass's.", "atoms_in_the_cell": {"C": 39, "N": 30, "Si": 31}, "structure": {"method": "A learned potential's quench, last relaxed in r²SCAN+rVV10 by our DFT code.", "cubic_cell_side_angstrom": 9.745, "positions_angstrom": {"C": [[5.39, 8.48, 7.0], [7.67, 6.3, 1.24], [4.02, 1.51, 9.73], [6.27, 6.16, 4.26], [3.32, 4.4, 2.49], [6.87, 7.57, 8.98], [6.6, 8.53, 1.7], [1.72, 1.3, 0.23], [6.58, 0.56, 8.11], [9.22, 6.51, 8.95], [7.89, 6.7, 9.56], [4.11, 0.56, 5.07], [5.5, 6.9, 5.25], [4.55, 1.25, 2.75], [7.61, 7.68, 1.9], [4.91, 0.99, 6.26], [5.59, 1.12, 1.77], [3.01, 1.02, 0.96], [5.77, 8.18, 5.62], [6.01, 7.29, 7.8], [6.57, 0.06, 2.37], [7.64, 1.49, 0.55], [2.72, 1.06, 4.83], [6.51, 1.14, 9.35], [3.21, 1.7, 2.38], [4.82, 0.45, 3.87], [7.11, 1.35, 1.95], [6.7, 9.04, 4.85], [4.67, 6.06, 6.2], [5.55, 0.21, 7.19], [3.35, 6.6, 6.95], [2.3, 0.97, 3.37], [9.21, 0.32, 8.87], [5.56, 6.06, 7.47], [9.02, 1.12, 0.22], [6.13, 9.64, 3.78], [5.31, 1.28, 0.35], [0.47, 1.55, 0.99], [2.85, 3.2, 2.09]], "N": [[0.39, 9.18, 2.79], [8.06, 5.43, 6.35], [0.41, 6.65, 1.99], [2.24, 2.22, 7.21], [3.75, 4.1, 8.3], [4.12, 8.44, 9.39], [1.42, 3.56, 5.3], [5.91, 4.09, 0.22], [2.51, 5.76, 4.36], [9.21, 4.97, 3.81], [7.09, 2.47, 4.79], [9.22, 2.14, 3.6], [1.14, 4.47, 8.05], [1.45, 8.53, 0.14], [0.28, 4.31, 0.96], [3.02, 7.82, 2.2], [4.89, 6.29, 1.08], [8.84, 7.47, 4.38], [2.31, 6.03, 0.08], [6.22, 3.4, 7.19], [8.27, 3.92, 8.78], [9.59, 0.37, 5.55], [2.15, 9.23, 7.39], [8.5, 8.14, 6.91], [1.98, 8.36, 4.88], [4.27, 3.39, 5.07], [5.59, 5.35, 3.46], [7.58, 3.95, 2.05], [9.03, 2.8, 6.63], [0.71, 6.2, 6.05]], "Si": [[8.47, 8.79, 5.36], [0.96, 5.06, 4.71], [5.64, 2.64, 5.78], [4.02, 4.87, 4.21], [7.64, 2.61, 3.14], [5.41, 4.43, 8.34], [0.9, 3.25, 6.89], [2.05, 8.8, 3.25], [9.65, 4.76, 9.14], [7.83, 3.91, 7.12], [9.05, 5.21, 2.08], [6.13, 5.19, 1.59], [5.48, 7.76, 0.44], [1.58, 9.73, 5.82], [7.41, 3.34, 0.37], [8.1, 5.96, 4.69], [2.97, 8.86, 0.83], [9.2, 7.84, 2.76], [7.89, 9.05, 8.22], [2.2, 6.89, 5.61], [3.63, 8.26, 7.72], [9.15, 6.59, 7.07], [1.47, 3.14, 0.9], [8.77, 1.89, 5.23], [2.83, 2.66, 5.59], [0.89, 6.98, 0.38], [3.26, 6.1, 1.56], [0.54, 1.11, 2.79], [3.03, 2.58, 8.69], [1.21, 9.72, 8.73], [2.66, 5.39, 8.25]]}}, "density": {"method": "It's an input.", "g_per_cm3": 3.16}, "pressure": {"method": "The static pressure at that density, in r²SCAN+rVV10 by our DFT code.", "known_error": "It was within 1.5 GPa of VASP's in 19 films. It depends on the quench, and isn't a prediction of a deposited film's stress.", "caution": "Some of these results are doubtful; see the notes after them.", "gpa": 12.5, "notes_on_the_results": {"caution": ["At this density the quenched network is strongly compressed, so the values below aren't those of a film that is free of stress."]}}, "thermal_conductivity": {"method": "Calculated by the harmonic theory of Allen and Feldman, in r²SCAN+rVV10 without spin, by our plane-wave PAW DFT code. That relaxed the cell's atoms again at its volume, to 0.003 eV/Å, and found its force constants by perturbation theory, at 500 eV and the k-point (¼, ¼, ¼). They were interpolated to 4×4×4 wavevectors. The long-ranged forces of the Born charges are left out in this cell, where the filled and empty levels at that k-point, which may be a defect's, lie within 0.5 eV, and the levels there are smeared by 0.05 eV. A mode's diffusivity sums its couplings to the others by the heat flux, and we gave that sum's delta function a Gaussian's standard deviation of 2.2 meV, which is four spacings of the lower half of the modes. The modes have Bose–Einstein statistics, and the structure is frozen at every temperature. Anharmonicity, the long free paths of sound waves, any electrons' heat and a film's interfaces are left out.", "known_error": "It failed its check, and can read far too low. For 17 films of silicon nitride, silicon and carbon at room temperature, it gave a median 0.7 of the measured value, and 0.4 to 1.0 for eight in ten. It told them apart no better than one constant does. Hydrogenated silicon came out at a third of the measured value, and a bulk diamond-like carbon at under a tenth. Three carbon films read 0.8 to 1.5 at room temperature, and 0.4 to 0.9 at 100 K.", "cautions": ["Some of these results are doubtful; see the notes after them."], "at_300_k_w_per_m_k": 1.53, "along_x_y_and_z_at_300_k_w_per_m_k": [1.67, 1.35, 1.58], "by_temperature_w_per_m_k": {"100 K": 0.512, "150 K": 0.867, "200 K": 1.15, "250 K": 1.37, "300 K": 1.53, "400 K": 1.75, "500 K": 1.88, "600 K": 1.96}, "notes_on_the_results": {"cautions": ["In this cell, halving or doubling the Gaussian changes the value at 100 K by 21%."]}}, "run_times": ["r²SCAN+rVV10 relaxation, perturbation theory and Allen–Feldman sums in our DFT code (100 atoms): 409 s on 16 vCPUs (AMD EPYC)."]}